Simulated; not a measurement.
{"formula": "FeGe", "space_group": "P2_13", "property": "sound speeds, the Debye temperature, and rough estimates of the thermal conductivity", "method": {"name": "Christoffel's equation for sound, starting from the crystal as relaxed in r²SCAN+rVV10", "program": "dft", "run_in": "r²SCAN+rVV10", "by_quantity": ["Debye temperature, longitudinal speed of sound, transverse speed of sound: r²SCAN+rVV10, from the elastic constants"], "in_general": "The elastic constants, from strained cells in the ground state's own method, give the speeds and the Debye temperature. Cahill's model gives the conductivity of a glass, and Slack's formula a rough one for the crystal, with no scattering calculated and the anharmonicity guessed from Poisson's ratio. In our test on 51 measured crystals, with r²SCAN's elastic constants, Slack's was typically off by a factor of 2.6, either way. The ground state's own program gives the stresses. Our own scripts fit the elastic constants to them, and apply the published formulas."}, "structure": {"cell": {"a": 4.663}, "sites": [["Fe", "4a", 0.1139, 0.1139, 0.1139], ["Ge", "4a", 0.407, 0.407, 0.407]], "relaxed_in": "r²SCAN+rVV10", "starting_structure": "a measured one from the Crystallography Open Database"}, "values": {"longitudinal_sound_speed_of_a_polycrystal_in_km/s": 5.3, "shear_sound_speed_of_a_polycrystal_in_km/s": 3.11, "Debye_mean_of_the_sound_speeds_in_km/s": 3.45, "highest_sound_speed_in_any_direction_in_km/s": 5.39, "lowest_sound_speed_in_any_direction_in_km/s": 2.95, "acoustic_impedance_of_a_polycrystal_in_MRayl": 44.6, "Debye_temperature_from_the_elastic_constants_in_K": 440, "least_lattice_thermal_conductivity_at_300_K_by_Cahill's_model_in_W/(m_K)": 1.04, "lattice_thermal_conductivity_at_300_K_by_Slack's_formula_in_W/(m_K)": null}, "notes_on_the_results": {"notes": ["Sound, from the elastic constants by the DFT code's r²SCAN+rVV10: in a polycrystal 5.30 km/s lengthwise and 3.11 in shear, from a bulk modulus of 128 GPa, a shear modulus of 81.6 GPa and a density of 8.42 g/cm³. Its acoustic impedance is 44.6 MRayl.", "The three waves' speeds in km/s are 5.18, 3.23 and 3.23 along a. Over all directions they range from 2.95 to 5.39.", "Debye temperature: 440 K, from a mean speed of 3.45 km/s, which is over the single crystal's directions and weights the slowest waves most.", "Cahill's model gives 1.04 W/(m K) at 300 K for the conductivity that its lattice would have as a glass, which is roughly the least that it could have.", "In r²SCAN+rVV10 it is a metal, whose electrons carry and scatter heat, so Slack's estimate is left out."]}, "run_times": {"this_calculation": ["r²SCAN+rVV10 relaxation in a fixed cell for the elastic constants, 9 runs (16 atoms, 605 k-points, spin-polarised): from 4.3 min (4 steps) to 22 min (5 steps) on 16 vCPUs, summing to 88 min."]}}